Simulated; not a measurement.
{"formula": "BaSiO3", "space_group": "C2/c", "property": "elastic stiffness", "method": {"name": "r²SCAN, from the stresses under strains of about 1% with the atoms relaxed, at 0 K", "program": "dft", "known_error": "In our tests of r²SCAN on semiconductors and insulators without moments, the bulk modulus was typically 6% from the measured one (167 crystals), and the shear modulus 4%, mostly too high (57)."}, "notes": ["The constants are the independent ones, in Voigt's notation, with x along a and y in the plane of a and b.", "The first three moduli are a polycrystal's, as Hill's means of Reuss's and Voigt's bounds, and they give the sound speeds and the Debye temperature. The hydrostatic bulk modulus is a single crystal's, in the limit of zero pressure. The minimum conductivity is Cahill's estimate of what vibrations alone would carry in the same solid fully disordered, at high temperature, and isn't the crystal's.", "An elastically stable crystal can still have unstable vibrations.", "The remaining notes are on the crystal's structure and ground state.", "The gap in r²SCAN is typically 20 to 30% too narrow, by our tests."], "structure": {"cell": {"a": 7.499, "b": 13.004, "c": 21.064, "beta": 90.51}, "sites": [["Ba", "4a", 0, 0, 0], ["Ba", "4e", 0, 0.0074, 0.25], ["Ba", "4e", 0, 0.3308, 0.25], ["Ba", "4e", 0, 0.6567, 0.25], ["Ba", "8f", 0.0136, 0.3371, 0.5004], ["Si", "8f", 0.0734, 0.1682, 0.6267], ["Si", "8f", 0.2139, 0.2122, 0.1233], ["Si", "8f", 0.2143, 0.4511, 0.125], ["O", "8f", 0.0646, 0.0666, 0.874], ["O", "8f", 0.0646, 0.2697, 0.8749], ["O", "8f", 0.1304, 0.3319, 0.124], ["O", "8f", 0.1618, 0.1607, 0.1896], ["O", "8f", 0.1631, 0.1619, 0.0565], ["O", "8f", 0.1621, 0.4981, 0.6912], ["O", "8f", 0.1639, 0.4967, 0.5586], ["O", "8f", 0.1761, 0.1673, 0.5605], ["O", "8f", 0.175, 0.1689, 0.6936]], "relaxed_in": "r²SCAN", "starting_structure": "a calculated one from the Alexandria database"}, "values": {"bulk_modulus_GPa": 68.8, "shear_modulus_GPa": 33.7, "young_modulus_GPa": 86.8, "poisson_ratio": 0.29, "elastically_stable": true, "elastic_constants_GPa": {"C11": 97.9, "C12": 38.5, "C13": 56.0, "C22": 98.9, "C23": 56.7, "C33": 137, "C44": 41.6, "C55": 43.0, "C66": 27.2, "C15": -2.8, "C25": 2.6, "C35": -4.0, "C46": -2.7}, "density_g_per_cm3": 4.14, "hydrostatic_bulk_modulus_GPa": 66.9, "bulk_modulus_bounds_GPa": [66.9, 70.7], "shear_modulus_bounds_GPa": [32.8, 34.5], "universal_anisotropy_index": 0.32, "bulk_over_shear_modulus": 2.04, "young_moduli_along_x_y_z_GPa": [71.8, 71.8, 90.1], "linear_compressibilities_along_x_y_z_per_TPa": [6.57, 6.42, 1.96], "longitudinal_sound_speed_km_per_s": 5.24, "transverse_sound_speed_km_per_s": 2.85, "mean_sound_speed_km_per_s": 3.18, "debye_temperature_K": 367, "minimum_lattice_thermal_conductivity_W_per_m_K": 0.92}, "measured": ["Measured on BaSiO3 (orthorhombic, P212121): density 4.399 g/cm³ (298 K).", "Measured on BaSiO3 (P212121): density 4.4 g/cm³."], "ground_state": {"method": "r²SCAN", "program": "dft", "energy_above_hull_meV_per_atom": 0, "magnetic_order": "none"}, "run_times": {"this_property": ["r²SCAN relaxation in a fixed cell for the elastic constants, 9 runs (60 atoms, 24 k-points): from 15 s (2 steps) to 2.8 min (5 steps) on 16 vCPUs, summing to 12 min."]}}